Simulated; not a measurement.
{"formula": "NiAl2O4", "space_group": "Imma", "property": "orbital make-up of the electronic states", "method": {"name": "r²SCAN+U (U = 2.4 eV on Ni), with Löwdin's projections of the states", "program": "our DFT code", "known_error": "In our tests on eleven compounds of Cr to Ni, VASP's U, which acts on other orbitals than our DFT code's, gave the d states 1 to 9 points more of the valence edge, in one made the lowest empty state another band's, and moved the d states' centre up by up to 0.4 eV and the anion's p down by up to 0.6 in the five where those were compared, while another choice of orbitals often changes a share by 10 to 60% of itself."}, "notes": ["Our DFT code projects the states on free atoms' orbitals, made orthogonal by Löwdin's method, and our own script averages over energy, so counts and shares are approximate.", "A shell's centre is the mean energy of the middle 80% of its filled states, over all its element's atoms, and its marks are the means around their 10% and 90% points. Its count includes its share of the bonds, so a formally empty shell has one too.", "What a shell has below the lowest energy that is counted, as in the 2s bands of N, O and F, is left out, so its count can be short.", "Energies are from the valence-band top, and states are counted down to −12 eV. A shell may have gaps between its marks, so its centre is a mean and needn't be a level. Weight in a distant band can pull a mark far out, and the centre too.", "The U lowers the filled states of the shell that it acts on and raises the empty ones, so these figures depend on its size.", "The shares of the highest filled and the lowest empty state are means over any states that are degenerate with them. Those within 0.3 eV can differ, since a flatter band nearby can outweigh that state.", "The rest of the states lies in shells that aren't named, such as most elements' outer s, or in no orbital, as between the atoms. Most metals' empty p shells aren't projected on, so their neighbours' counts and shares take in part of that weight.", "The remaining notes are on the crystal's structure and ground state.", "In our tests on oxides of divalent Mn or Ni, the gap in r²SCAN with a U was mostly too narrow, by up to 1.8 eV.", "r²SCAN+U can choose the wrong magnetic order, or give one to a crystal that really has none."], "caution": "The crystal's structure or ground state is in some doubt; see the notes after the results.", "structure": {"cell": {"a": 5.689, "b": 5.861, "c": 7.936}, "sites": [["Ni", "4e", 0, 0.25, 0.6344], ["Al", "4a", 0, 0, 0], ["Al", "4c", 0.25, 0.25, 0.25], ["O", "8h", 0, 0.0358, 0.2382], ["O", "8i", 0.2214, 0.25, 0.0096]], "relaxed_in": "r²SCAN+U (U = 2.4 eV on Ni)", "starting_structure": "a calculated one from the Materials Project"}, "values": {"filled_shells": {"Ni 3d": {"electrons_per_atom": 8.1, "centre_eV": -3.09, "lower_mark_eV": -5.7, "upper_mark_eV": -0.9}, "Al 3p": {"electrons_per_atom": 0.7, "centre_eV": -4.58, "lower_mark_eV": -6.3, "upper_mark_eV": -2.3}, "O 2p": {"electrons_per_atom": 5.2, "centre_eV": -3.59, "lower_mark_eV": -6.4, "upper_mark_eV": -1.3}}, "shares_within_0.3_eV_of_the_valence_band_top_percent": {"O 2p": 50, "Ni 3d": 47, "Al 3p": 1, "the rest": 2}, "shares_within_0.3_eV_of_the_conduction_band_bottom_percent": {"Ni 3d": 85, "O 2p": 9, "Al 3p": 1, "the rest": 5}, "shares_of_the_highest_filled_state_percent": {"O 2p": 54, "Ni 3d": 44, "Al 3p": 1, "the rest": 1}, "shares_of_the_lowest_empty_state_percent": {"Ni 3d": 86, "O 2p": 5, "Al 3p": 2, "the rest": 7}}, "ground_state": {"method": "r²SCAN+U", "program": "our DFT code", "energy_above_hull_meV_per_atom": 60, "magnetic_order": "antiferromagnetic"}, "notes_on_the_results": {"notes": ["The remaining notes are on the crystal's structure and ground state.", "The crystal's relaxation began in space group Fd-3m with 14 atoms in the primitive cell, and didn't keep that symmetry.", "The crystal lies 60 meV per atom above another structure of this formula, one from OQMD in space group P4_122."]}, "run_times": {"this_property": ["Our DFT code, r²SCAN+U single point with density of states (28 atoms, 100 k-points, 700-point k-mesh for the density of states, spin-polarised): 50 s on 16 vCPUs (AMD EPYC)."]}}